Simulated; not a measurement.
{"formula": "SrPdTe", "space_group": "P6_3/mmc", "property": "relaxed structure and formation energy", "method": {"name": "r²SCAN+rVV10", "program": "our DFT code", "known_error": "On compounds with a large volume per atom in our tests, it missed measured formation enthalpies by 0.06 eV per atom and volumes by 1.7% on average. Its competing phases and elements may have used one too. Put on one zero, their energies agreed within 0.13 meV per atom in nine of ten, but about one magnetic run in fifty ended in another state."}, "notes": ["A learned potential took the relaxation's first steps, and DFT finished it. No distortion of lower symmetry was looked for, except any that an order of spins or orbitals brings, so the crystal may be unstable against one.", "The hull is built from a list of measured and predicted phases of these elements, in the same method. Most of those were relaxed by a learned potential and then loosely by DFT, which in a few left the potential's cell as it was.", "In our tests the cohesive energies of 22 transition metals missed by 0.4 eV per atom on average, and a compound carries its elements' errors in proportion.", "Without spin–orbit coupling, a narrow gap in r²SCAN+rVV10 of a compound of Sb, Te, Hg or Tl can be too wide as well as too narrow.", "With spin–orbit coupling a gap in r²SCAN+rVV10 is usually too narrow, so it needn't be nearer the real one than the gap without."], "caution": "Some of these results are doubtful; see the notes after them.", "values": {"formation_energy_eV_per_atom": -1.293, "energy_above_hull_meV_per_atom": 67, "cohesive_energy_eV_per_atom": 4.26, "band_gap_eV": 0.11, "gap_is_direct": true, "least_direct_gap_eV": 0.11, "density_g_per_cm3": 6.82, "volume_Å3_per_atom": 26.09, "magnetic_order": "none", "formation_energy_with_spin_orbit_eV_per_atom": -1.282, "band_gap_with_spin_orbit_eV": 0.0, "states_at_fermi_level_with_spin_orbit_per_eV_per_atom": 0.001, "dimensions_of_bonding": 3, "is_polar": false, "nearest_neighbours_Å": {"Pd–Te": 2.67, "Sr–Pd": 3.4}, "neighbours": {"Sr": "6 Pd at 3.40 Å and 6 Te at 3.40 Å [SrTe₆ octahedron, angles 86 to 94°]", "Pd": "3 Te at 2.67 Å and 6 Sr at 3.40 Å [PdTe₃ trigonal plane]", "Te": "3 Pd at 2.67 Å and 6 Sr at 3.40 Å"}, "lowest_mixture_of_other_formulas": [{"formula": "SrTe", "space_group": "Fm-3m", "share_of_atoms": 0.667, "formation_energy_eV_per_atom": -2.04, "structure_is_from": "the Materials Project"}, {"formula": "Pd", "share_of_atoms": 0.333}], "energy_above_that_mixture_meV_per_atom": 67}, "structure": {"cell": {"a": 4.63, "c": 8.432}, "sites": [["Sr", "2a", 0, 0, 0], ["Pd", "2c", "1/3", "2/3", 0.25], ["Te", "2d", "1/3", "2/3", 0.75]], "relaxed_in": "r²SCAN+rVV10", "before_relaxation": {"source": "a calculated one from the Alexandria database", "space_group": "P6_3/mmc", "cell": {"a": 4.674, "c": 8.585}, "sites": [["Sr", "2a", 0, 0, 0], ["Pd", "2c", "1/3", "2/3", 0.25], ["Te", "2d", "1/3", "2/3", 0.75]]}}, "notes_on_the_results": {"notes": ["The values with spin–orbit coupling rest on a further run, with no atom moved. All the others leave it out. In our tests on six compounds, our DFT code and VASP differed by 0.01 eV per atom on average in the coupling's effect on the formation energy. The states at the Fermi level that it has with the coupling are averaged over about 0.1 eV, and the mesh of k-points doesn't resolve so few.", "With a gap as narrow as this crystal's, r²SCAN+rVV10 can put the wrong valley lowest, as it does in Ge.", "Through its 6 Te, Sr shares faces with 2 Sr, edges with 6 Sr and 6 Pd, and corners with 12 Sr (Sr–Te–Sr 134°) and 6 Pd. Through its 3 Te, Pd shares edges with 6 Sr, and corners with 6 Sr and 6 Pd (Pd–Te–Pd 120°).", "The formation energy is relative to fcc Sr (ferromagnetic in r²SCAN+rVV10, unlike the real metal; the moments lower that metal by about 8 meV per Sr atom), fcc Pd (ferromagnetic in r²SCAN+rVV10, unlike the real metal; the moments lower that metal by about 10 meV per Pd atom) and trigonal Te.", "Learned potentials relaxed some other structures of this formula and put them higher, and DFT didn't calculate them. The nearest is in space group F-43m, and is estimated to lie about 130 meV per atom higher.", "The relaxed crystal is itself among the listed phases, one from Alexandria.", "No moments survive from a start with parallel spins.", "The band gap is direct, at Γ.", "With spin–orbit coupling any gap is at most 0.04 eV."]}, "run_times": {"relaxation_and_ground_state": ["The learned potential PET-MAD, first guess at the structure, which DFT may not use (6 atoms): 13 s on 4 vCPUs (AMD EPYC).", "Our DFT code, r²SCAN+rVV10 single point, 6 runs (6 atoms): from 5 s (81 k-points, light settings) to 12 s (384 k-points) on 4 vCPUs (AMD EPYC), summing to 51 s.", "Our DFT code, r²SCAN+rVV10 relaxation (6 atoms, 320 k-points, 5 steps): 14 s on 4 vCPUs (AMD EPYC).", "Our DFT code, r²SCAN+rVV10 single point with band energies, 2 runs (6 atoms, 196 k-points): 8 s (bands at 3 k-points) and 18 s (bands at 90 k-points) on 4 vCPUs (AMD EPYC).", "Our DFT code, r²SCAN+rVV10+SOC single point with band energies (6 atoms, 81 k-points, bands at 8 k-points): 12 s on 4 vCPUs (AMD EPYC).", "Our DFT code, r²SCAN+rVV10+SOC single point with density of states (6 atoms, 196 k-points, 1,568-point k-mesh for the density of states): 43 s on 16 vCPUs (AMD EPYC).", "Together these used 19 vCPU-minutes."]}}